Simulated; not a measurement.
{"formula": "Y2NiSi", "space_group": "Amm2", "property": "optical response and colour of a metal", "method": {"name": "r²SCAN", "program": "dft", "known_error": "In our tests on 21 metals, its reflectance near 633 nm missed the measured one by 4 percentage points in the median, but by 19 to 28 in copper, TiN and AuAl₂, and in an earlier test by 38 in VN."}, "notes": ["The spectrum is that of independent particles, without local fields or spin–orbit coupling. The free electrons' damping isn't calculated, but taken as 0.1 eV. The transitions between bands are smeared by 0.1 eV, and their lifetimes, which would smooth peaks and dips, are left out.", "A reflectance is a flat surface's at normal incidence, and the colour is that of its mirror reflection in daylight. They and ε are means over polarisations. The film is free-standing and has that mean ε, and the sunlight is AM1.5G. The sphere is far smaller than the wavelength, and a value for a range is a mean over photon energy.", "The lowest plasmon is taken as the first energy at which ε₁ rises through zero with an ε₂ under 2, or under 5 if that zero is sharp. The strongest peak of energy loss can lie far higher. Over 8 eV ε₁ often grazes zero, so the plasmon can be many eV wide, and another zero could have counted. Its energy hasn't been tested against measurement."], "structure": {"cell": {"a": 4.041, "b": 3.984, "c": 10.626}, "sites": [["Y", "2a", 0, 0, 0], ["Y", "2b", 0.5, 0, 0.2781], ["Ni", "2a", 0, 0, 0.7031], ["Si", "2b", 0.5, 0, 0.5722]], "relaxed_in": "r²SCAN", "starting_structure": "a calculated one from the Alexandria database"}, "values": {"unscreened_plasma_energy_of_free_electrons_eV": 2.4, "least_unscreened_plasma_energy_over_polarisations_eV": 1.4, "polarisation_of_plasmon_and_onset": "along b", "lowest_plasmon_eV": 14.27, "interband_onset_eV": null, "reflectance_percent": {"450 nm": 43, "550 nm": 56, "633 nm": 54, "650 nm": 54}, "permittivity_at_633_nm": {"ε1": -1.1, "ε2": 18}, "interband_ε2": {"0.5 eV": 40, "0.75 eV": 52, "1 eV": 35, "1.25 eV": 28, "1.5 eV": 19, "2 eV": 18, "3 eV": 8.2, "5 eV": 7.6}, "plasmonic_quality_−ε1/ε2_at_633_nm": 0.06, "colour_CIELAB": {"L*": 78, "a*": -3, "b*": 10, "C*": 11}, "sunlight_absorbed_by_an_opaque_piece_percent": 45, "daylight_through_a_10_nm_film_percent": 30, "width_of_hyperbolic_range_eV": 0.0, "absorption_of_a_small_sphere_in_water_um2_per_um3": {"400 to 700 nm": 22, "700 to 1350 nm": 6.0}, "mean_interband_ε2_from_800_to_2500_nm": 36}, "ground_state": {"method": "r²SCAN", "program": "dft", "energy_above_hull_meV_per_atom": 44, "magnetic_order": "none"}, "notes_on_the_results": {"notes": ["The free electrons' plasma energy is 2.40 eV (2.7 along a, 2.9 along b and 1.4 along c). The plasmon is given for light polarised along b, where the crystal conducts best. That polarisation's ε₁ first rises through zero at 0.64 eV, but with an ε₂ of 34 that is too damped to count as a plasmon. The lowest zero that is sharp, or has little loss, is the plasmon at 14.27 eV.", "Up to 8 eV, the mean ε₂ of the transitions between bands has local peaks of 58 at 0.7 eV and 8.5 at 5.2 eV. For light polarised along b, the ε₂ of the transitions between bands is already over 1 at 0.3 eV, the lowest energy that is looked at, so no onset is given. A clear window, in which it stays under 1 just above the plasmon, is looked for only where the plasmon lies under 5 eV.", "At 633 nm, by axis, ε is −4.7 + 14i along a, 1.1 + 20i along b and 0.27 + 20i along c. Depending on the polarisation, it reflects 56% along a, 52% along b and 54% along c, a contrast of 4 points.", "The absorption of a small sphere of it in water has no strong, clear peak between 0.5 and 5 eV, but rises to 48 μm² per μm³ by 5 eV. The sphere's plasmon needs ε₁ near −3.5 and a small ε₂.", "From 1.36 eV to 1.99 eV, ε₁ is negative for one polarisation and positive for another, and that is the widest of several such stretches. But to count as hyperbolic it has to be larger in size than ε₂ in both, and no such range is 0.05 eV wide. Within that stretch it comes nearest at 1.65 eV, where ε is −6.3 + 22i along a, 1.4 + 14i along b and 6.1 + 22i along c.", "The remaining notes are on the crystal's structure and ground state.", "Another structure of this formula, one from Alexandria in space group P2_1/m, lies 11 meV per atom below the crystal."]}, "run_times": {"this_property": ["r²SCAN single point with independent-particle optics (4 atoms, 672 k-points, 336-point k-mesh for the optics, 63 bands, k·p interpolation between the k-points): 53 s on 4 vCPUs (Intel Xeon)."]}}